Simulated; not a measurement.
{"formula": "Ta5GaSi2", "space_group": "I4/mcm", "property": "electric field gradients and quadrupole couplings", "method": {"name": "r²SCAN", "program": "dft", "known_error": "In our tests on 74 crystals, 83 quadrupole couplings of various elements lay typically 10% from the measured ones, and within 25% four times in five, though small ones can be far off."}, "notes": ["The gradients are for atoms at rest. Vzz is the tensor's principal value of largest size. A coupling is the size of eQVzz/h, for the isotope's tabulated quadrupole moment Q (Stone, IAEA, INDC(NDS)-0833, 2021). A site's number counts its element's sites in the structure's order.", "Spin–orbit coupling is left out, which can move the gradients at and beside Ta. In our tests it moved some heavy elements' by next to nothing, and Bi's in Bi₂Se₃ by over half."], "caution": "Some of these results are doubtful; see the notes after them.", "structure": {"cell": {"a": 6.576, "c": 11.896}, "sites": [["Ta", "4c", 0, 0, 0], ["Ta", "16l", 0.1641, 0.6641, 0.1487], ["Ga", "4a", 0, 0, 0.25], ["Si", "8h", 0.3702, 0.8702, 0]], "relaxed_in": "r²SCAN", "starting_structure": "a guess, made by putting other elements into another crystal's structure, and relaxing or resizing it with learned potentials"}, "values": {"sites": {"Ta1": {"Vzz_1e21_V_per_m2": 7.4, "asymmetry": 0.0, "isotope": "181Ta", "quadrupole_coupling_size_MHz": 567, "highest_NQR_line_MHz": 122}, "Ta2": {"Vzz_1e21_V_per_m2": -9.45, "asymmetry": 0.41, "isotope": "181Ta", "quadrupole_coupling_size_MHz": 724, "highest_NQR_line_MHz": 152}, "Ga": {"Vzz_1e21_V_per_m2": 2.96, "asymmetry": 0.0, "Vzz_axis": "along c (towards a neighbouring Ta)", "isotope": "69Ga", "quadrupole_coupling_size_MHz": 12.2, "highest_NQR_line_MHz": 6.11}, "Si": {"Vzz_1e21_V_per_m2": 2.36, "asymmetry": 0.38}}}, "ground_state": {"method": "r²SCAN", "program": "dft", "energy_above_hull_meV_per_atom": 0, "magnetic_order": "none"}, "notes_on_the_results": {"notes": ["By Löwdin's projections, Ga's p orbital along the axis of Vzz holds 0.90 electrons, and the two across it 0.92 each on average. These counts move charge from anions to cations, so they compare only between sites with like neighbours, and to about 0.03 electron. In our tests an imbalance of under 0.2 electron followed the gradient poorly.", "At Ta1, Ta2 and Si, a coarser mesh of k-points may change the gradient by up to a quarter, or by 0.04 × 10²¹ V/m² where it is small.", "The remaining notes are on the crystal's structure and ground state.", "Spin–orbit coupling takes the ground state's density of states at the Fermi level from 0.20 to 0.15 per eV per atom."]}, "run_times": {"this_property": ["r²SCAN single point with electric field gradients, 2 runs (16 atoms): 8 s (432 k-points) and 10 s (800 k-points) on 16 vCPUs (AMD EPYC).", "r²SCAN single point (16 atoms, 432 k-points): 12 s on 16 vCPUs (AMD EPYC).", "Together these used 8.0 vCPU-minutes."]}}